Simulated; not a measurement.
{"formula": "Sr(OH)2", "space_group": "Pnma", "property": "point defect", "of": {"defect": "Cl on O's site", "site_is_one_of": [["O", "4c", 0.3737, 0.25, 0.8706], ["O", "4c", 0.3939, 0.25, 0.3473]]}, "method": {"name": "DD-RSH-CAM supercell at one k-point, with the atoms held where r²SCAN left them after a search in PBEsol, and corrected for its size", "program": "VASP 6.6.1, with our DFT code for the band gap and the permittivities, and pydefect 0.10.1 for the correction", "known_error": "Seventeen donors' levels were 0.19 eV from measured ones on average, but the six deeper than 0.1 eV were 0.4 off and the worst 1.7."}, "notes": ["Charges from +1 to −1 were calculated, in a supercell of 80 atoms whose images lie 9.9 Å apart. There, at one mean-value k-point, away from Γ, VASP relaxed twelve defect structures with PBEsol, and then, with r²SCAN, the best at each charge that the defect held. A relaxation stops, often at its first step in the second functional, once it is predicted to gain under 4 meV more in the first or 8 meV in the second, and that gain is counted. One that runs out of steps may have up to 50 meV left. The size correction (after Kumagai and Oba) uses a static permittivity of 8.8 to 9.6 by axis.", "Only the nearest neighbours are listed, so longer bonds may be left out.", "In our tests on nine oxides of Zn, Cd or main-group metals, DD-RSH-CAM's gap was always wider than the measured one, by 0.7 eV on average. So this gap may be too wide, and levels may lie nearer one edge or both than is given.", "The remaining notes are on the crystal's structure and ground state.", "The gap in r²SCAN is typically 20 to 30% too narrow, by our tests."], "caution": "Some of these results are doubtful; see the notes after them.", "values": {"host_band_gap_eV": 8.56, "stable_charges": [1, -1], "transition_levels": [{"charges": "+1/-1", "above_valence_band_eV": 6.24, "below_conduction_band_eV": 2.31}]}, "structure": {"cell": {"a": 9.833, "b": 3.915, "c": 6.041}, "sites": [["Sr", "4c", 0.1602, 0.25, 0.102], ["O", "4c", 0.3737, 0.25, 0.8706], ["O", "4c", 0.3939, 0.25, 0.3473], ["H", "4c", 0.4093, 0.25, 0.1885], ["H", "4c", 0.4717, 0.25, 0.8718]], "relaxed_in": "r²SCAN", "starting_structure": "a calculated one from the Materials Project"}, "ground_state": {"method": "r²SCAN", "program": "our DFT code", "energy_above_hull_meV_per_atom": 0, "magnetic_order": "none"}, "notes_on_the_results": {"notes": ["VASP then ran DD-RSH-CAM on three of the defect's structures and on the perfect cell, with the atoms held. Those are the states that were stable in r²SCAN or might become so, and the hybrid hasn't tested any other charge. The valence-band top is the perfect cell's highest level, moved by r²SCAN's step from its k-point to the true top, and the gap of 8.6 eV is DD-RSH-CAM's by our DFT code. DD-RSH-CAM's share of exact exchange falls from 100% at short range to 38% at long range, which is the inverse of the crystal's electronic permittivity, and is half way between at 0.4 Å.", "As the Fermi level rises through the gap, the defect's charge goes from +1 to −1. (+1/−1) lies 6.24 eV above the valence-band top and 2.31 eV below the conduction-band bottom. It takes more than one electron at once (negative U), and there the charge 0 lies 1.23 eV higher.", "Counting from the valence-band top, the study from r²SCAN's energies, in HSE06's gap of 5.9 eV, has (+1/−1) at 4.22 eV. That puts (+1/−1) 1.70 eV below HSE06's conduction-band bottom.", "At a charge of +1, it has 5 H at 2.02 to 2.87 Å and 3 Sr at 2.87 to 2.93 Å, where O had 3 H at 0.96 to 2.92 Å and 3 Sr at 2.52 to 2.56 Å, and lies 0.4 Å off the site, and one H atom has moved 1.7 Å away from the defect's site. At a charge of −1, it has 6 H at 2.01 to 2.80 Å and 3 Sr at 2.84 Å, where O had 2 H at 0.96 to 1.95 Å and 3 Sr at 2.52 to 2.56 Å, and one H atom has moved 2.0 Å away from the defect's site.", "At a charge of +1, DD-RSH-CAM leaves a force of 1.8 eV/Å, net of any in the perfect cell, on an atom, so that state might gain up to some tenths of an eV by relaxing.", "It didn't settle on every site, so a lower one may have been missed.", "The remaining notes are on the crystal's structure and ground state.", "An estimate puts this formula's other structure higher. It rests on a stored DFT result in ABINIT's r²SCAN, shifted by a fit to the scale of our DFT code's r²SCAN. Only the shift depends on a structure that a learned potential relaxed."]}, "run_times": {"this_property": ["Our DFT code, r²SCAN DFPT permittivity and Born charges with their ground state (20 atoms, 40 k-points, further k-points of its own for the field's response): 13 s on 16 vCPUs (AMD EPYC).", "Our DFT code, RPA@r²SCAN dielectric matrix at one q-point with its ground state (20 atoms, 4 k-points, 970 empty bands, 150 eV screening cutoff): 23 s on 16 vCPUs (Intel Xeon).", "Our DFT code, DD-RSH-CAM single point (20 atoms, 30 k-points): 45 s on 16 vCPUs (Intel Xeon).", "Our DFT code, DD-RSH-CAM's screened stand-in single point with band energies (20 atoms, 30 k-points, bands at 2 k-points): 48 s on 16 vCPUs (Intel Xeon).", "Our DFT code, r²SCAN single point (20 atoms, 40 k-points): 6 s on 4 vCPUs (Intel Xeon).", "Our DFT code, HSE06 single point with band energies (20 atoms, 30 k-points, bands at 2 k-points): 36 s on 16 vCPUs (AMD EPYC).", "Our DFT code, r²SCAN single point with band energies (20 atoms, 96 k-points, bands at 4 k-points): 15 s on 4 vCPUs (Intel Xeon).", "Our DFT code, r²SCAN DFPT Γ-point phonons, permittivity and Born charges with their ground state (20 atoms, 40 k-points, further k-points of its own for the field's response): 32 s on 16 vCPUs (AMD EPYC).", "pydefect, finite-size charge corrections, 13 runs: 2 to 3 s each on 4 vCPUs (AMD EPYC), summing to 28 s.", "Its runs, timed or not, include those on the perfect crystal, and the semilocal search for the defect's structures."]}}